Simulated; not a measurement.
{"what": "the F 1s, Hf 4f, Ti 2p and O 1s XPS lines at a defect", "defect": "interstitial F", "place": "1.7 Å from the electrode's outer plane at interface 1", "stack": "amorphous HfO₂ between TiN(001) electrodes", "series": ["XPS lines: Interstitials at interface 1, in a stack of amorphous HfO₂ between TiN(001) electrodes, by the element", "XPS lines: Interstitial F at the interface, for amorphous HfO₂ between electrodes, by the electrode"], "model": "The clean cell has 289 atoms and an area of 116 Å², with sides of 10.8 and 10.8 Å. It repeats the electrode and the oxide with no vacuum, so it's a shorted capacitor with two interfaces, whose outer planes of metal are 18.8 Å apart. The electrode is 5 atomic planes of rock-salt TiN(001). It has r²SCAN's lattice. The oxide has its exact formula, with no further oxygen for the electrode. So thin a glass lies partly in layers along the electrodes. The learned potential PET-MAD melted the oxide and cooled it over 19 ps to its bulk's density, with springs that kept the electrode whole and the layers from mixing. r²SCAN took the lowest of 3 such stacks, tried 14 local disturbances on it (none of the last round lowered it by over 0.06 eV), and relaxed its atoms and period. It is one model, and a real interface has many structures. A barrier comes from a straight line through the oxide's inner potentials, extended towards the metal, though in a glass they can bend. ", "method": "XPS binding energies by ΔSCF in VASP 6.6.1, with plane waves to 420 eV and PAW potentials, in the meta-GGA r²SCAN, the meta-GGA LAK and the GGA PBEsol, each self-consistent. A binding energy is the total energy with one core electron taken from one atom, less the ground state's, with the atoms held. The valence electrons relax about the hole. The hole is spherical and has no spin, and the other core electrons are frozen, so there are no multiplets, spin–orbit splittings, satellites or widths. The structures were relaxed beforehand in our DFT code's r²SCAN. The runs have the one k-point (¼, ¼, 0), 0.2 eV of Gaussian smearing and no spin. The electron goes to the Fermi level, so the cell stays neutral. The hole's periodic images are removed by this study's own model of a Gaussian charge between grounded plates, with the oxide's calculated optical permittivity. The metal's electrons screen the hole, partly on its own atom, whose gain is counted in the bands within about 1 eV of the Fermi level. Holes are made only in the metal and within about 5.5 Å of it, since in so small a cell a further one and its images can pull the oxide's conduction band down to the Fermi level. The defect has the lowest form that a search found near its site, from starts that were built by rule or proposed by learned potentials. It's named as it was built, and its bonds show what it became. Only a few of the added and near atoms have a hole. Most near ones were picked for a bond to an added atom or for the largest change of their potential in our DFT code, so they aren't typical. The Fermi level sets its charge. Its own images are removed by that model too, with the static permittivity and a charge that is fitted to the far atoms' levels. The PAW files are F, Hf_sv_GW, N, O and Ti_sv. Where mixing didn't settle, a run went on by direct minimisation, and any error from FEXCP is that first try's.", "known_errors": "Against measurements, this study's HSE06 values (r²SCAN's at metals) were off on average by 0.32 eV (28.4%) in 55 shifts of atoms at interfaces or defects (with the right sign in 50 of the 51 of 0.3 eV or more), 0.33 eV (12.1%) in 16 shifts between layers (with the right sign in 16 of the 16 of 0.3 eV or more) and 0.42 eV (42% of a typical shift of 1 eV) in 38 lines counted from another element's or from a metal's Fermi level. Our marks are 25% with nine right signs in ten for each of the first two groups, and 0.5 eV for the third. By those, the first misses. Without GeO₂'s values, whose miss led us to change Ge's PAW file, the first group was 0.29 eV (26.6%) off, and the first misses. 49 more measured values have no calculated one. A measured peak's assignment to a bonding is itself often inferred, and some were measured on another shell, as Ga's and Ge's 3d. Of the shifts in the first two groups, O's 12 were 0.50 eV (32.1%) off. As a test of the frozen core, HSE06's shifts between gas molecules were set against all-electron ΔSCF in PySCF: F 1s was, on average over 9 shifts, 0.05 eV (3%) off, mostly too large; Hf 4f was, on average over 3 shifts, 0.29 eV (21%) too large; Ti 2p was, in one shift, 0.29 eV (7%) too large; O 1s was, on average over 15 shifts, 0.02 eV (1%) off. The oxide's binding energies include this model's interface dipole, and are probably too high: against 18 measurements, such stacks' barriers for electrons in our DFT code's HSE06 were 0.8 eV off on average (25%) with oxidised interfaces and 1.3 eV (42%) with stoichiometric ones, mostly too low. In r²SCAN, in two stacks on Ru, a 4 × 4 mesh of k-points lowered the metal's line by 0.12 to 0.13 eV, which can be most of a metal atom's shift, and six of the oxide's by up to 0.06 eV (6% of a shift of 1 eV). In four stacks, twice the area moved eight of the oxide's lines by −0.07 to +0.12 eV. It raised most those whose hole draws part of an electron into the oxide, as happens where the barrier is low. ", "notes": ["With the defect, O144 lies 1.6 Å from its own site in the clean stack; 15 bonds beyond the defect's own atoms have formed or broken, so the changes include a rearrangement of the stack.", "No value is given where the hole and its periodic images pull an empty level of the oxide down to the Fermi level, and so draw electrons from the metal, which sudden photoemission need not do. That is so in r²SCAN, LAK and PBEsol for Hf245 in the clean stack, Hf204 in the clean stack and Hf162 in the clean stack.", "A hole within 3.5 Å of the metal can take much of an electron from it. Its value is then that of this well-screened state, which lies up to about 1 eV under the poorly screened one, may hold only part of the line's intensity, and doesn't count in a mean line. That is so in r²SCAN, LAK and PBEsol for Hf266 in the clean stack and Hf266 with the defect."], "conventions": "A shift is positive where the binding energy is higher, and counts from a layer's mean line in the clean stack: Hf 4f and O 1s from that of the amorphous HfO₂ and Ti 2p from that of the electrode. A mean line is that of the layer's regular inner atoms, with their mean initial state and the mean screening of up to three of them. In the oxide they are those 3 to 5.5 Å from the metal, which screens them more than it would a thick film, and so unevenly that this zero is uncertain by a few tenths of an eV. A shift's initial-state part is that of the core's Kohn–Sham level in the ground state, and its final-state part is the rest, which comes from how the hole is screened. Each binding energy is calculated as a difference from the same line in a gas, and put on an absolute scale by the measured F 1s at 694.23 eV in HF (as given in Huang, J. Chem. Theory Comput., 20, 7990, 2024), Ti 2p₃/₂ at 465.4 eV in TiCl₄ (as given in Kahk, Faraday Discuss., 236, 364, 2022) and O 1s at 539.9 eV in H₂O (as given in Huang, J. Chem. Theory Comput., 20, 7990, 2024). A shift uses no measured value. Bader charges are our DFT code's, in r²SCAN, without the hole. Atoms keep their numbers in the clean stack. A depth counts from the plane that divides two layers, which an interface's own atoms can lie on either side of. Added atoms follow the last. A change is an atom's binding energy with the defect, less its own in the clean stack. Places in Å count from the defect's centre, with z across the layers.", "mean_lines_of_the_clean_stack": [{"line": "Ti 2p", "layer": "electrode", "inner_atoms": 13, "of_which_a_hole_counts_in_the_mean": 1, "shift_eV": "the zero", "Ti 2p₃/₂ binding energy from the Fermi level, eV": {"r²SCAN": 455.18, "LAK": 455.05, "PBEsol": 455.61}, "standard_deviation_of_their_initial_state_shifts_in_PBEsol_eV": 0.03}, {"line": "Hf 4f", "layer": "amorphous HfO₂", "inner_atoms": 13, "of_which_a_hole_counts_in_the_mean": 0, "shift_eV": "the zero", "standard_deviation_of_their_initial_state_shifts_in_PBEsol_eV": 0.35}, {"line": "O 1s", "layer": "amorphous HfO₂", "inner_atoms": 30, "of_which_a_hole_counts_in_the_mean": 3, "shift_eV": "the zero", "O 1s binding energy from the Fermi level, eV": {"r²SCAN": 531.38, "LAK": 531.43, "PBEsol": 531.34}, "standard_deviation_of_their_initial_state_shifts_in_PBEsol_eV": 0.25, "part of the line that is screening by the other layers, in the continuum model, eV": -0.3}], "the_same_atoms_in_the_clean_stack": [{"atom": "Hf266", "place": "2.3 Å into the amorphous HfO₂ from the electrode's outer plane at interface 1", "bonds_angstrom": {"O144": 2.022, "O193": 2.03, "O184": 2.106, "O246": 2.114, "O270": 2.135, "N114": 2.195}, "bader_charge": 2.63, "Hf 4f binding energy from the Fermi level, less that of gaseous HfF₄ from the vacuum, eV": {"r²SCAN": -9.03, "LAK": -8.86, "PBEsol": -9.04}, "its_gain_of_electrons_with_the_hole_in_r²SCAN": 0.49}, {"atom": "Ti125", "place": "in the electrode's outer plane at interface 1", "bonds_angstrom": {"N91": 2.072, "N114": 2.084, "N113": 2.102, "N122": 2.148, "N121": 2.16, "O144": 2.195}, "bader_charge": 1.83, "Ti 2p shift, eV": {"r²SCAN": -0.01, "LAK": -0.01, "PBEsol": -0.01}, "parts_of_PBEsol's_shift_eV": {"initial_state": 0.01, "final_state": -0.02}, "Ti 2p₃/₂ binding energy from the Fermi level, eV": {"r²SCAN": 455.17, "LAK": 455.04, "PBEsol": 455.6}}, {"atom": "O144", "place": "2.1 Å into the amorphous HfO₂ from the electrode's outer plane at interface 1", "bonds_angstrom": {"Hf229": 1.967, "Hf266": 2.022, "Ti125": 2.195}, "bond_angles_degrees": [92, 95, 173], "bader_charge": -1.34, "O 1s shift, eV": {"r²SCAN": -0.24, "LAK": -0.25, "PBEsol": -0.21}, "parts_of_PBEsol's_shift_eV": {"initial_state": 0.02, "final_state": -0.23}, "O 1s binding energy from the Fermi level, eV": {"r²SCAN": 531.14, "LAK": 531.18, "PBEsol": 531.13}, "its_gain_of_electrons_with_the_hole_in_r²SCAN": 0.0}], "with_the_defect": [{"place": "1.7 Å into the amorphous HfO₂ from the electrode's outer plane at interface 1", "new_bonds_angstrom": {"Ti125–F290": 2.03, "O144–Hf224": 1.99, "O148–Hf195": 2.08, "O153–Hf224": 2.38, "O182–Hf189": 2.39, "Hf195–O270": 2.62, "O207–Hf219": 2.38, "O208–Hf222": 2.66, "O223–Hf224": 1.99, "Hf229–F290": 2.1, "O255–Hf281": 2.46, "Hf266–F290": 2.24}, "broken_bonds_angstrom": {"Ti125–O144": 3.88, "O148–Hf224": 3.47, "O182–Hf224": 3.26, "Hf195–O242": 3.23, "O201–Hf224": 3.48, "O232–Hf251": 2.84}, "atoms_with_a_hole": [{"atom": "F290", "which": "added", "place": "1.7 Å into the amorphous HfO₂ from the electrode's outer plane at interface 1", "bonds_angstrom": {"Ti125": 2.028, "Hf229": 2.102, "Hf266": 2.239}, "bond_angles_degrees": [103, 112, 119], "bader_charge": -0.79, "F 1s binding energy from the Fermi level, eV": {"r²SCAN": 686.42, "LAK": 686.57, "PBEsol": 686.24}, "its_gain_of_electrons_with_the_hole_in_r²SCAN": 0.0}, {"atom": "Hf266", "which": "bonded to the added F", "place": "2.7 Å into the amorphous HfO₂ from the electrode's outer plane at interface 1", "bonds_angstrom": {"O193": 2.019, "O270": 2.096, "O184": 2.103, "O144": 2.185, "O246": 2.186, "F290": 2.239, "N114": 2.704}, "bader_charge": 2.73, "Hf 4f binding energy from the Fermi level, less that of gaseous HfF₄ from the vacuum, eV": {"r²SCAN": -7.78, "LAK": -7.62, "PBEsol": -7.82}, "its_gain_of_electrons_with_the_hole_in_r²SCAN": 0.54, "change_eV": {"r²SCAN": 1.25, "LAK": 1.24, "PBEsol": 1.22}, "parts_of_PBEsol's_change_eV": {"initial_state": 0.98, "final_state": 0.24}}, {"atom": "Ti125", "which": "bonded to the added F", "place": "in the electrode's outer plane at interface 1", "bonds_angstrom": {"N91": 1.98, "F290": 2.028, "N114": 2.08, "N113": 2.093, "N121": 2.129, "N122": 2.175}, "bader_charge": 1.86, "Ti 2p shift, eV": {"r²SCAN": -0.08, "LAK": -0.08, "PBEsol": -0.09}, "parts_of_PBEsol's_shift_eV": {"initial_state": -0.12, "final_state": 0.03}, "Ti 2p₃/₂ binding energy from the Fermi level, eV": {"r²SCAN": 455.1, "LAK": 454.97, "PBEsol": 455.52}, "change_eV": {"r²SCAN": -0.07, "LAK": -0.06, "PBEsol": -0.08}, "parts_of_PBEsol's_change_eV": {"initial_state": -0.13, "final_state": 0.05}}, {"atom": "O144", "which": "2.2 Å from the defect's centre", "place": "3.6 Å into the amorphous HfO₂ from the electrode's outer plane at interface 1", "bonds_angstrom": {"Hf224": 1.99, "Hf229": 2.172, "Hf266": 2.185}, "bond_angles_degrees": [107, 118, 134], "bader_charge": -1.32, "O 1s shift, eV": {"r²SCAN": -0.43, "LAK": -0.42, "PBEsol": -0.4}, "parts_of_PBEsol's_shift_eV": {"initial_state": -0.54, "final_state": 0.14}, "O 1s binding energy from the Fermi level, eV": {"r²SCAN": 530.95, "LAK": 531.0, "PBEsol": 530.94}, "its_gain_of_electrons_with_the_hole_in_r²SCAN": 0.0, "change_eV": {"r²SCAN": -0.19, "LAK": -0.18, "PBEsol": -0.19}, "parts_of_PBEsol's_change_eV": {"initial_state": -0.55, "final_state": 0.36}}], "near_atoms_angstrom": {"F290": [0.0, 0.0, 0.0], "Ti125": [0.56, 0.03, -1.95], "Hf229": [1.0, -1.69, 0.75], "O144": [1.13, 0.16, 1.89], "Hf266": [0.33, 1.98, 0.99], "N122": [-1.56, -0.43, -1.85], "O184": [-1.68, 1.98, 0.37], "N114": [0.16, 2.06, -1.71], "N121": [0.97, -2.03, -1.63], "O186": [-0.97, -2.64, 0.38], "Ti126": [-1.91, 1.66, -1.72], "N113": [2.62, 0.38, -1.81], "Ti129": [-1.1, -2.45, -1.78], "O193": [2.18, 2.38, 0.27], "O289": [3.05, -1.81, 0.4], "O148": [-1.72, 1.1, 2.98], "O220": [-1.97, -1.75, 2.5]}, "PBEsol's initial-state changes of the near atoms' lines, with no hole, eV": {"Ti125 2p": -0.13, "Hf229 4f": 0.71, "O144 1s": -0.55, "Hf266 4f": 0.98, "N122 1s": -0.15, "O184 1s": 0.02, "N114 1s": -0.28, "N121 1s": -0.14, "O186 1s": -0.16, "Ti126 2p": 0.05, "N113 1s": 0.09, "Ti129 2p": 0.09, "O193 1s": 0.23, "O289 1s": 0.13, "O148 1s": -0.1, "O220 1s": 0.14}}], "agreement_of_the_functionals_on_the_changes": {"margin": 0.1, "all methods": {"on_each_atom's_sign": {"agree": 2, "disagree": 0, "too_close_to_tell": 1}, "on_each_pair's_order": {"agree": 3, "disagree": 0}}, "LAK against r²SCAN": {"on_each_atom's_sign": {"agree": 2, "disagree": 0, "too_close_to_tell": 1}, "on_each_pair's_order": {"agree": 3, "disagree": 0}, "mean_difference": 0.00333, "mean_absolute_difference_as_percent_of_the_mean_size": 2.0, "mean_absolute_difference_in_changes_between_atoms_as_percent_of_their_mean_size": 1.4}, "PBEsol against r²SCAN": {"on_each_atom's_sign": {"agree": 2, "disagree": 0, "too_close_to_tell": 1}, "on_each_pair's_order": {"agree": 3, "disagree": 0}, "mean_difference": -0.0133, "mean_absolute_difference_as_percent_of_the_mean_size": 2.6, "mean_absolute_difference_in_changes_between_atoms_as_percent_of_their_mean_size": 2.1}}, "median minutes for one hole on 32 CPUs, with each functional starting from the last one's orbitals": {"PBEsol": 15.6, "r²SCAN": 13.5, "LAK": 12.6}, "run_times": ["single points of the ground state in VASP, in PBEsol, then r²SCAN, then LAK, 2 runs (289 to 290 atoms): 1,468 to 2,921 s each on 32 vCPUs (AMD EPYC, Intel Xeon).", "single points with a core hole in VASP, in PBEsol, then r²SCAN, then LAK, 14 runs (289 to 290 atoms): 1,462 to 6,157 s each on 32 vCPUs (AMD EPYC, Intel Xeon)."]}